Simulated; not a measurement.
{"material": "bilayer CoNiTe₄", "family": "van der Waals bilayers", "design": {"layer": "CoNiTe4"}, "joint": "bilayer CoNiTe₄", "method": "Two layers in vacuum, at 0 K, with their atoms and lattice relaxed in r²SCAN+rVV10 (PAW, 500 eV, and 700 eV for the lattice). They are also pressed up to 1.2 Å closer and relaxed again, and the lower minimum is kept. Stiffnesses are those between the layers' centres of mass, with each plane of atoms free to move as a whole, and that for shear is the mean of two directions. The parted layers keep the joint's lattice. Where a crystal has two unlike gaps that alternate, only one is calculated. Band gaps are found on a k-mesh, where any spin–orbit shift is r²SCAN's, and any shift to HSE06 is interpolated from a mesh that may be coarser. Energies and forces have no spin–orbit coupling or dipole correction. No other stacking, magnetic order or charge-density wave is sought.", "check_against_measurements": {"summary": "Against the shear modes of few-layer graphene, hBN and 18 stacks of chalcogenides, measured by Raman scattering or pump and probe, the mean shear stiffness was 38% off in a change between two of them, and it met the check's bar only without Bi₂Te₃ (Zhao et al., 2014), which had been set aside beforehand. It was too low in every case, and by 26 to 62% in the tellurides, among them MnBi₂Te₄ (Bartram et al., 2022), the only magnet or ternary, and one crystal's softer direction was threefold off (Froehlicher et al., 2017). Against breathing modes the normal stiffness was too low in 17 of 20 crystals, and most of its error is from Bi₂Te₃ and MnBi₂Te₄, whose measurements others contradict. The gap was 0.15 Å wider on average than 26 bulk crystals' (Crystallography Open Database), or 0.08 Å without the four whose outermost atoms are pnictogens. The work of separation missed its bar, and at 0.19 J/m² off in a change did no better than predicting none.", "properties": {"shear stiffness": {"bar": "met", "least_change_taken_as_resolved": "40%"}, "normal stiffness": {"bar": "missed, with an error in a change of 76% on all 20 crystals, against a bar of 28%, and 104% for predicting no change", "least_change_taken_as_resolved": "80%"}, "gap between the layers": {"bar": "missed, with an error in a change of 0.33 Å, against a bar of 0.15, and 0.64 for predicting no change", "least_change_taken_as_resolved": "0.35 Å"}}, "failed": {"work of separation": "an error in a change of 0.19 J/m², against a bar of 0.10 and 0.19 for predicting no change"}}, "start": "The layers began as they lie in a library's structure of the crystal, which a learned potential had relaxed. The library doesn't list that structure as measured. Their gap began at 2.92 Å. Once relaxed, they were pressed 0.9 Å closer and relaxed again, which led to the same energy, within 0.002 J/m².", "spins": "The spins began parallel. The cell's moment is 0.00 μB.", "k_mesh": [14, 9], "values": {"normal_stiffness_GPa_per_nm": 92.9, "breathing_mode_per_cm": 35.1, "breathing_mode_share_of_rigid_motion": 0.98, "shear_stiffness_GPa_per_nm": 16.8, "shear_modes_per_cm": [14.2, 15.1], "gap_between_outermost_nuclei_angstrom": 2.849, "nearest_atoms": "Te–Te", "nearest_distance_angstrom": 3.47, "work_of_separation_J_per_m2": 0.707, "rigid_pull_angstrom_and_J_per_m2": [[-0.363, 0.0866], [-0.183, 0.0188], [-0.003, 0.0], [0.177, 0.0134], [0.357, 0.0481], [0.537, 0.0963], [0.717, 0.152], [0.897, 0.2105], [1.077, 0.2687]], "one_layer_as_it_lies_in_the_joint": {"method": "r²SCAN+rVV10 without spin–orbit coupling", "band_gap_eV": 0}, "bilayer": {"method": "r²SCAN+rVV10 without spin–orbit coupling", "band_gap_eV": 0}}, "structure_before_relaxing": {"lattice_angstrom": [[3.817, 0.0, 0.0], [0.0, 6.6367, 0.0], [0.0, 0.0, 22.68]], "symbols": ["Co", "Te", "Te", "Te", "Te", "Ni", "Co", "Te", "Te", "Te", "Te", "Ni"], "positions_angstrom": [[0.0, 0.0, 8.571], [0.0, 4.457, 9.838], [1.909, 5.563, 7.259], [0.0, 2.179, 7.304], [1.909, 1.073, 9.882], [1.909, 3.318, 8.571], [0.0, 0.05, 14.109], [0.0, 4.507, 15.376], [1.909, 5.613, 12.798], [0.0, 2.229, 12.842], [1.909, 1.123, 15.421], [1.909, 3.368, 14.109]], "layer": [0, 0, 0, 0, 0, 0, 1, 1, 1, 1, 1, 1]}, "structure": {"lattice_angstrom": [[3.7464, 0.0, 0.0], [0.0, 6.5097, 0.0], [0.0, 0.0, 22.68]], "symbols": ["Co", "Te", "Te", "Te", "Te", "Ni", "Co", "Te", "Te", "Te", "Te", "Ni"], "positions_angstrom": [[0.0, -0.048, 8.596], [0.0, 4.304, 9.848], [1.873, 5.41, 7.212], [0.0, 2.079, 7.211], [1.873, 1.01, 9.917], [1.873, 3.199, 8.553], [0.0, 0.097, 14.087], [0.0, 4.479, 15.472], [1.873, 5.548, 12.766], [0.0, 2.254, 12.835], [1.873, 1.148, 15.471], [1.873, 3.36, 14.13]], "layer": [0, 0, 0, 0, 0, 0, 1, 1, 1, 1, 1, 1]}, "run_times": ["r²SCAN+rVV10 relaxation of the lattice in the DFT code, 2 runs (12 atoms): 251 to 376 s each on 16 vCPUs (AMD EPYC).", "r²SCAN+rVV10 relaxation, 3 runs (6 to 12 atoms): 50 to 105 s each on 16 vCPUs (AMD EPYC).", "r²SCAN+rVV10 single points, 29 runs (12 atoms): 48 to 379 s each on 16 vCPUs (AMD EPYC, Intel Xeon).", "r²SCAN+rVV10 band edges, 2 runs (6 to 12 atoms): 53 to 77 s each on 16 vCPUs (AMD EPYC)."]}